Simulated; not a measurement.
{"formula": "Cs", "space_group": "Fm-3m", "property": "relaxed structure and ground state", "method": {"name": "LAK", "program": "VASP 6.6.1", "in_general": "The crystal is relaxed with density functional theory in VASP, a plane-wave PAW code, using LAK, a meta-GGA functional, with spin. DFT starts from a learned potential's guess (PET-MAD or PET-OMat) where that lies near the starting structure, and from the starting structure too where the guess goes far. A few collinear magnetic orders are tried wherever a moment survives, and the relaxation keeps the starting symmetry unless such an order lowers it. All this is at 0 K, for perfectly ordered crystals, without zero-point energy, spin–orbit coupling, a Hubbard U or long-range dispersion forces. VASP gives the energies, forces and stresses, and our own optimiser moves the atoms and the cell, with the stress corrected for the finite cutoff."}, "structure": {"cell": {"a": 7.792}, "sites": [["Cs", "4a", 0, 0, 0]], "relaxed_in": "LAK", "starting_structure": "a calculated one from the Materials Project", "before_relaxation": {"space_group": "Fm-3m", "cell": {"a": 7.897}, "sites": [["Cs", "4a", 0, 0, 0]]}}, "values": {"volume_Å3_per_atom": 118.27, "density_g_per_cm3": 1.87, "formation_energy_eV_per_atom": 0.0, "band_gap_eV": 0.0, "magnetic_order": "none"}, "notes_on_the_results": {"notes": ["Relaxed Cs: space group Fm-3m, 1 atom in the primitive cell, 118.27 Å³ per atom, 1.87 g/cm³", "Neighbours: Cs has 12 Cs at 5.51 Å [cuboctahedron].", "Formation energy: 0.000 eV per atom, from bcc Cs (space group Im-3m).", "Magnetism: no moments survive from a start with parallel spins. The first, coarse run had moments, which died in the relaxation.", "Band gap (LAK): none, so it is a metal. The density of states at the Fermi level, averaged over about 0.1 eV, is 1.20 per eV per atom."]}, "run_times": {"this_calculation": ["VASP, LAK single point (1 atom, 4×4×4 k-mesh, spin-polarised, light settings): 3.7 min on 4 vCPUs (Intel Xeon).", "The learned potential PET-OMat, finite-difference Hessian to precondition DFT's relaxation, 3 runs (1 atom): 8 to 9 s each on 4 vCPUs (AMD EPYC), summing to 26 s.", "VASP, LAK relaxation, 3 runs (1 atom, 3 steps): from 1.7 min (1,024 k-points) to 2.6 min (432 k-points, spin-polarised) on 4 vCPUs (Intel Xeon), summing to 6.5 min.", "VASP, LAK single point with band energies (1 atom, 7×7×7 k-mesh, bands at 45 k-points): 52 s on 4 vCPUs (Intel Xeon).", "Together these used 46 vCPU-minutes."]}}